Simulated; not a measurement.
{"formula": "C12H9AuCl3N3", "space_group": "P-1", "property": "relaxed structure and formation energy", "method": {"name": "r²SCAN+rVV10", "program": "dft", "known_error": "On molecular and organic crystals with hydrogen in our tests, none with a Hubbard U, it put 14 formation energies 0.1 eV per atom below their measured enthalpies, and made volumes 5% too small, on average. Its competing phases and elements may have used any of our builds. Put on one zero, their energies agreed within 0.13 meV per atom in nine of ten, but about one magnetic run in fifty ended in another state."}, "notes": ["The values with spin–orbit coupling rest on a further run, with no atom moved. All the others leave it out.", "The hull is built from a list of measured and predicted phases of these elements, in the same method. Most of those were relaxed by a learned potential and then loosely by DFT, which in a few left the potential's cell as it was.", "In our tests the cohesive energies of 22 transition metals missed by 0.4 eV per atom on average, and a compound carries its elements' errors in proportion.", "The formation energy leaves out zero-point energy, which matters with so much hydrogen.", "The cohesive energy is relative to free atoms, and not to free molecules.", "An organic compound can lie far above the hull and still keep, since its bonds change only over high barriers.", "The groups are judged by their atoms' distances, and leave out bonds to metals.", "A label such as C1 counts that element's sites, in the structure's order.", "The formation energy is relative to fcc Au, graphite, N₂ molecules, H₂ molecules and Cl₂ molecules.", "Our list of phases has no other structure of this formula, so none was compared."], "caution": "Some of these results are doubtful; see the notes after them.", "structure": {"cell": {"a": 7.762, "b": 9.791, "c": 9.793, "alpha": 112.44, "beta": 96.3, "gamma": 99.56}, "sites": [["Au", "2i", 0.1956, 0.1913, 0.1516], ["C", "2i", 0.0865, 0.7595, 0.3852], ["C", "2i", 0.1191, 0.7086, 0.4975], ["C", "2i", 0.1228, 0.6813, 0.2436], ["C", "2i", 0.1857, 0.5788, 0.4635], ["C", "2i", 0.1887, 0.5531, 0.2233], ["C", "2i", 0.2428, 0.3198, 0.0377], ["C", "2i", 0.2729, 0.5213, 0.9765], ["C", "2i", 0.3148, 0.4052, 0.8621], ["C", "2i", 0.3275, 0.1436, 0.8135], ["C", "2i", 0.3732, 0.3886, 0.7264], ["C", "2i", 0.3831, 0.1298, 0.6835], ["C", "2i", 0.4066, 0.2532, 0.6388], ["N", "2i", 0.2205, 0.5019, 0.3285], ["N", "2i", 0.2304, 0.4661, 0.0817], ["N", "2i", 0.2938, 0.2808, 0.903], ["H", "2i", 0.0322, 0.8591, 0.407], ["H", "2i", 0.0923, 0.7674, 0.6087], ["H", "2i", 0.1004, 0.7203, 0.1547], ["H", "2i", 0.2122, 0.5343, 0.5474], ["H", "2i", 0.2739, 0.6361, 0.991], ["H", "2i", 0.3076, 0.0553, 0.8547], ["H", "2i", 0.3958, 0.4863, 0.6987], ["H", "2i", 0.4109, 0.0225, 0.6148], ["H", "2i", 0.4515, 0.2384, 0.5342], ["Cl", "2i", 0.104, 0.8111, 0.8959], ["Cl", "2i", 0.1419, 0.0496, 0.2929], ["Cl", "2i", 0.5046, 0.8053, 0.8101]], "relaxed_in": "r²SCAN+rVV10", "before_relaxation": {"source": "a measured one from the Crystallography Open Database", "space_group": "P-1", "cell": {"a": 7.824, "b": 9.795, "c": 10.093, "alpha": 112.12, "beta": 95.68, "gamma": 97.33}, "sites": [["Au", "2i", 0.2091, 0.195, 0.1557], ["C", "2i", 0.0906, 0.7628, 0.388], ["C", "2i", 0.1243, 0.7114, 0.4945], ["C", "2i", 0.1271, 0.6858, 0.2504], ["C", "2i", 0.1911, 0.5805, 0.4586], ["C", "2i", 0.1925, 0.5575, 0.229], ["C", "2i", 0.2475, 0.3233, 0.0427], ["C", "2i", 0.2697, 0.5235, 0.9838], ["C", "2i", 0.3104, 0.4079, 0.8725], ["C", "2i", 0.3303, 0.1465, 0.8227], ["C", "2i", 0.3643, 0.3885, 0.7366], ["C", "2i", 0.3803, 0.1342, 0.6973], ["C", "2i", 0.3977, 0.2565, 0.6522], ["N", "2i", 0.2255, 0.5036, 0.3272], ["N", "2i", 0.2324, 0.4692, 0.0878], ["N", "2i", 0.2969, 0.2851, 0.9133], ["H", "2i", 0.0432, 0.8495, 0.4077], ["H", "2i", 0.1031, 0.7628, 0.5879], ["H", "2i", 0.1081, 0.7197, 0.1765], ["H", "2i", 0.2131, 0.5441, 0.5302], ["H", "2i", 0.2675, 0.6201, 0.9889], ["H", "2i", 0.318, 0.0651, 0.8495], ["H", "2i", 0.3761, 0.468, 0.7071], ["H", "2i", 0.4047, 0.0429, 0.6368], ["H", "2i", 0.4325, 0.2437, 0.5634], ["Cl", "2i", 0.0844, 0.8087, 0.8894], ["Cl", "2i", 0.1667, 0.0544, 0.2918], ["Cl", "2i", 0.4959, 0.8009, 0.813]]}}, "values": {"formation_energy_eV_per_atom": -0.058, "energy_above_hull_meV_per_atom": 302, "cohesive_energy_eV_per_atom": 4.9, "band_gap_eV": 1.6, "gap_is_direct": false, "least_direct_gap_eV": 1.62, "density_g_per_cm3": 2.49, "volume_Å3_per_atom": 11.89, "magnetic_order": "none", "formation_energy_with_spin_orbit_eV_per_atom": -0.06, "band_gap_with_spin_orbit_eV": 1.64, "least_direct_gap_with_spin_orbit_eV": 1.67, "covalent_groups_of_non_metals_per_formula_unit": {"C12H9N3": 1}, "dimensions_of_bonding": 0, "is_polar": false, "nearest_neighbours_Å": {"C–H": 1.08, "C–N": 1.32, "C–C": 1.35, "Au–C": 1.99, "Au–Cl": 2.31}, "neighbours": {"Au": "1 C at 1.99 Å, 3 Cl (1 at 2.31, 1 at 2.32 and 1 at 2.33 Å) and 1 N at 2.83 Å [AuCCl₃ square; 2 more N at 3.00 to 3.01 Å]", "C1, C2, C3, C10, C11 and C12": "1 H at 1.08 Å and 2 C at 1.35 to 1.43 Å (C–C–C 117 to 121°)", "C4, C7 and C9": "1 H at 1.08 Å, 1 N at 1.33 to 1.38 Å and 1 C at 1.35 to 1.39 Å (N–C–C 107 to 123°)", "C5": "2 N at 1.32 and 1.43 Å and 1 C at 1.39 Å", "C6": "2 N at 1.35 Å (106° apart) and 1 Au at 1.99 Å", "C8": "2 C at 1.37 and 1.41 Å and 1 N at 1.41 Å", "N1": "2 C at 1.32 and 1.33 Å (118° apart) and 1 Au at 2.83 Å", "N2 and N3": "3 C at 1.35 to 1.43 Å", "H1, H2, H3, H4, H5, H6, H7, H8 and H9": "1 C at 1.08 Å", "Cl1, Cl2 and Cl3": "1 Au at 2.31 to 2.33 Å"}, "lowest_mixture_of_other_formulas": [{"formula": "C", "share_of_atoms": 0.429}, {"formula": "NH4Cl", "space_group": "P-43m", "share_of_atoms": 0.402, "formation_energy_eV_per_atom": -0.706, "structure_is_from": "the Materials Project"}, {"formula": "NH4AuCl3", "space_group": "P-1", "share_of_atoms": 0.12, "formation_energy_eV_per_atom": -0.619, "structure_is_from": "Alexandria"}, {"formula": "N2", "space_group": "P4_2/mnm", "share_of_atoms": 0.027, "formation_energy_eV_per_atom": -0.047, "structure_is_from": "the Materials Project"}, {"formula": "Au", "share_of_atoms": 0.022}], "energy_above_that_mixture_meV_per_atom": 302}, "measured": ["Measured at an unlisted temperature: a = 7.824 Å, b = 9.795 Å, c = 10.093 Å, α = 112.12°, β = 95.68° and γ = 97.33° (Dinda et al., New Journal of Chemistry, 2014; COD 7053876). The relaxed volume is 5.1% smaller. In the measured cell, the relaxed fractional coordinates put every atom but H within 0.20 Å of its measured place, and every H within 0.34 Å. A measured place of H is often rough, above all where it was found with X-rays, which hardly see H and put it too near the atom that it is bonded to."], "notes_on_the_results": {"notes": ["DFT reaches this structure both by itself and after a learned potential has taken the relaxation's first steps. No distortion of lower symmetry was looked for, except any that an order of spins or orbitals brings, so the crystal may be unstable against one.", "Its volume ends 5% smaller than in the measured structure from which it began. The calculation leaves out thermal and zero-point expansion.", "The strongest bonds, judged by their lengths, form separate AuC₁₂N₃H₉Cl₃ groups, and the shortest contact between those is H–H at 2.18 Å. Between atoms other than H it is C–N at 3.20 Å.", "No moments survive from a start with parallel spins.", "The band gap is indirect, from the zone-boundary point k = (0.5, −0.5, 0.5) to the zone-boundary point k = (0, 0, 0.5). The least direct gap lies at the zone-boundary point k = (0, 0, 0.5). Here k is in the reciprocal axes of the conventional cell.", "In our tests on crystals of molecules, so narrow a gap in r²SCAN+rVV10 was typically 25 to 40% narrower than HSE06's."]}, "run_times": {"relaxation_and_ground_state": ["The learned potential PET-MAD, first guess at the structure, which DFT may not use (56 atoms): 45 s on 4 vCPUs (AMD EPYC).", "r²SCAN+rVV10 single point, 3 runs (56 atoms): from 10 s (12 k-points) to 24 s (18 k-points, spin-polarised) on 16 vCPUs (AMD EPYC), summing to 58 s.", "r²SCAN+rVV10 relaxation, 4 runs (56 atoms): from 13 s (18 k-points, 2 steps) to 47 s (18 k-points, 14 steps) on 16 vCPUs, summing to 2.0 min.", "r²SCAN+rVV10 single point with band energies, 2 runs (56 atoms, 18 k-points): 15 s (bands at 29 k-points) and 27 s (bands at 77 k-points) on 16 vCPUs (AMD EPYC).", "r²SCAN+rVV10+SOC single point with band energies (56 atoms, 12 k-points, bands at 12 k-points): 25 s on 16 vCPUs (AMD EPYC).", "Together these used 69 vCPU-minutes."]}}